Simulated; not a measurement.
{"formula": "LaCu2", "space_group": "I4_1/amd", "property": "Bader charges", "method": {"name": "r²SCAN, with Bader's analysis of the density", "program": "our DFT code", "known_error": "In our tests on over 100 crystals, our DFT code's and VASP's mean charges of an element differed by 0.01 e in the median, and by about 0.3 e at most, in perchlorates, where our DFT code's match a calculation with all the electrons."}, "notes": ["A Bader charge is not an oxidation state: in a salt it's usually smaller, and in an alloy it also counts how the atoms share the space.", "Our own script averages the atoms' charges, and gives any maximum of the density on a bond between two like atoms of a non-metal or metalloid to those atoms.", "Electrons between the atoms, as in an electride, count as an atom's unless the density has a maximum there."], "caution": "The crystal's structure or ground state is in some doubt; see the notes after the results.", "values": {"mean_charges_e": {"La": 1.43, "Cu": -0.72}, "mean_basin_volumes_Å3": {"La": 23.1, "Cu": 19.7}}, "structure": {"origin_choice": 2, "cell": {"a": 4.026, "c": 15.433}, "sites": [["La", "4a", 0, 0.75, 0.125], ["Cu", "8e", 0, 0.25, 0.2938]], "relaxed_in": "r²SCAN", "starting_structure": "a calculated one from the Alexandria database"}, "ground_state": {"method": "r²SCAN", "program": "our DFT code", "energy_above_hull_meV_per_atom": 11, "magnetic_order": "none"}, "notes_on_the_results": {"notes": ["The remaining notes are on the crystal's structure and ground state.", "The crystal lies 11 meV per atom above another structure of this formula, a measured one (COD 1524225) in space group P6/mmm."]}, "run_times": {"this_property": ["Our DFT code, r²SCAN single point with Bader charges (6 atoms, 800 k-points): 16 s on 4 vCPUs (AMD EPYC)."]}}